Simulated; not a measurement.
{"material": "amorphous In₃₄Sn₃₄Zn₃₂ oxide", "nominal_atomic_percent": {"In": 13.55, "O": 60.16, "Sn": 13.55, "Zn": 12.75}, "how_its_cells_were_made": "The learned potential PET-MAD-S 1.6 cooled 6 melts of about 102 atoms (starting temperature 3300 to 3900 K) at 72 to 240 K/ps, with its pressure corrected to DFT's, to 45% of their starting temperature, and then to 300 K in a few ps. VASP, in r²SCAN+rVV10 without spin, then relaxed each glass's atoms and volume at 0 K. Springs kept the hot anions from pairing. So fast a quench leaves more disorder than a real glass has, and the composition may really crystallise or unmix.", "cells": 6, "density": {"method": "The volume that VASP's r²SCAN+rVV10 gave after the learned potential's quench.", "known_error": "It was 4% from the measured density (root mean square) in 45 oxide glasses and dense films.", "g_per_cm3": 6.55}, "thermal_conductivity": {"method": "Calculated by the harmonic theory of Allen and Feldman, in r²SCAN+rVV10 without spin, by our plane-wave PAW DFT code. That relaxed each cell's atoms again at its volume, to 0.003 eV/Å, and found its force constants by perturbation theory, at 500 eV and Γ. They were interpolated to 4×4×4 wavevectors, with the long-ranged forces of the Born charges. A mode's diffusivity sums its couplings to the others by the heat flux, and we gave that sum's delta function a Gaussian's standard deviation of 0.96 to 1 meV, which is four spacings of the lower half of the modes. The modes have Bose–Einstein statistics, and the structure is frozen at every temperature. Anharmonicity, the long free paths of sound waves, any electrons' heat and a film's interfaces are left out.", "known_error": "It usually reads low, and it failed its check on films. For about 55 bulk oxide glasses at room temperature, it gave a median 0.8 of the measured value, and 0.65 to 1.1 for eight in ten. About a quarter of those were measured as diffusivities, which we multiplied by our own heat capacities. For 19 oxide and nitride films the median was 0.8 too, but that range was 0.5 to 1.6, and it predicted the changes between one laboratory's films no better than assuming none. In–Zn and In–Ga–Zn oxides read 0.45 to 0.75, and no oxide of Hf or Zr could be checked. Other temperatures are nearly unchecked, and the cold values can be much lower still, as Si₃N₄'s was at 100 K.", "numerical_tests": "In tests on three to fourteen oxide cells each, other k-points, a higher cutoff or HSE06 moved the value at 300 K by under 2%. Twice the atoms moved Al₂O₃'s by 2%, and SiO₂'s by −1 ± 8%. VASP's force constants, with our own sum, agreed within 3% in two cells.", "cautions": ["Some of these results are doubtful; see the notes after them."], "at_300_k_w_per_m_k": 0.791, "its_standard_error_over_the_cells": 0.01, "by_cell_at_300_k_w_per_m_k": {"1": 0.769, "2": 0.781, "3": 0.775, "4": 0.805, "5": 0.759, "6": 0.857}, "thermal_diffusivity_at_300_k_mm2_per_s": 0.307, "by_temperature_w_per_m_k": {"100 K": 0.444, "150 K": 0.583, "200 K": 0.679, "250 K": 0.745, "300 K": 0.791, "400 K": 0.847, "500 K": 0.877, "600 K": 0.894}, "notes_on_the_results": {"cautions": ["In cell 4, some interpolated modes away from Γ are imaginary, and are left out."]}}, "minimum_thermal_conductivity": {"method": "Cahill and Pohl's formula, for comparison, with the speeds of sound from Voigt's averages of VASP's r²SCAN+rVV10 elastic constants. For those a learned potential proposed how the ions follow a strain.", "known_error": "For about 75 oxides and nitrides, the value at 300 K was a median 1.0 times the measured one, and 0.7 to 1.6 for eight in ten. Such cells' Young's moduli average about a fifth under the measured ones, so the speeds are probably a tenth low.", "longitudinal_and_transverse_speeds_km_per_s": [5.03, 2.55], "at_300_k_w_per_m_k": 0.93, "at_high_temperature_w_per_m_k": 1.0}, "thermodynamics": {"method": "Our harmonic sums over the same r²SCAN+rVV10 modes of our DFT code, at constant volume.", "known_error": "They weren't checked against measurements. They leave out anharmonicity, expansion, the glass transition and the configurational entropy.", "heat_capacity_j_per_g_k": {"100 K": 0.176, "150 K": 0.255, "200 K": 0.317, "250 K": 0.361, "300 K": 0.393, "400 K": 0.433, "500 K": 0.456, "600 K": 0.469}, "vibrational_entropy_at_300_k_j_per_k_and_mole_of_atoms": 21.7, "zero_point_energy_mev_per_atom": 62.6}, "vibrations": {"method": "Our sums over the same harmonic r²SCAN+rVV10 modes and Allen–Feldman diffusivities of our DFT code, with the cells pooled. A participation ratio is 1 where all atoms share a mode's energy equally.", "known_error": "They weren't checked against measurements. In four cells of various glasses, VASP's wavenumbers agreed within about 5 cm⁻¹ (root mean square). So small a cell describes the lowest band poorly, and overstates a localised mode's participation ratio.", "columns": ["per cent of the modes", "their mean diffusivity in mm²/s", "per cent of the conductivity at 300 K", "their mean participation ratio at Γ", "per cent of the infrared intensity at Γ, by the Born charges of every cell"], "by_wavenumber_per_cm": {"0 to 50": [2.0, 0.796, 6.5, 0.17, 0.3], "50 to 100": [9.1, 0.449, 16.9, 0.27, 1.4], "100 to 150": [12.0, 0.399, 19.4, 0.32, 2.2], "150 to 200": [9.8, 0.373, 14.4, 0.36, 4.7], "200 to 250": [9.0, 0.287, 9.8, 0.38, 6.0], "250 to 300": [7.4, 0.198, 5.3, 0.34, 7.9], "300 to 350": [5.9, 0.191, 3.8, 0.27, 10.8], "350 to 400": [6.1, 0.212, 4.1, 0.24, 13.0], "400 to 450": [6.3, 0.235, 4.4, 0.25, 14.9], "450 to 500": [6.6, 0.267, 4.8, 0.27, 14.3], "500 to 550": [6.7, 0.249, 4.2, 0.26, 8.7], "550 to 600": [6.4, 0.22, 3.2, 0.24, 6.0], "600 to 650": [5.6, 0.172, 2.0, 0.2, 4.7], "650 to 700": [4.2, 0.124, 1.0, 0.12, 3.3], "700 to 750": [2.4, 0.056, 0.2, 0.06, 1.5], "750 to 800": [0.4, 0.016, 0.0, 0.03, 0.4]}}, "dielectric_response": {"method": "Perturbation theory in r²SCAN+rVV10 by our DFT code, on a shifted 2×2×2 mesh, with the ions' part from the harmonic modes at Γ. One soft mode can dominate that part in a cell, so these are medians over every cell.", "known_error": "These weren't themselves checked against measurements. In 356 oxide cells both constants were a median 2% above those of a method in VASP, whose static constant erred by about 25% against measured oxides. That one was 1.6 to 1.8 times too high for five of nine films with much La or Zr, and only 0.4 to 0.6 of the four highest measured constants, those of Nb₂O₅, SrTa₂O₆, LaLuO₃ and a bismuth borate.", "electronic_dielectric_constant": 4.41, "static_dielectric_constant": 16.9, "mean_born_charges_e": {"In": 3.28, "O": -2.11, "Sn": 4.04, "Zn": 2.17}}, "notes_on_the_results": {"remarks": ["1 of the 6 melts showed Bragg peaks at first, and ended amorphous only when cooled again, faster."]}, "run_times": ["r²SCAN+rVV10 relaxation, perturbation theory with a field and Allen–Feldman sums in our DFT code, 6 runs (100 to 103 atoms): 664 to 801 s each on 16 vCPUs (AMD EPYC, Intel Xeon)."]}